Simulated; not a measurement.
{"material": "amorphous As₄₀S₃₅Te₂₅", "nominal_atomic_percent": {"As": 40.0, "S": 35.0, "Te": 25.0}, "how_its_cells_were_made": "A learned potential (a NEP) cooled 6 melts of about 100 atoms (starting temperature 1200 K) at 0.7 K/ps, under 0.3 GPa, and another, PET-MAD, annealed them. VASP, in r²SCAN+rVV10 without spin, then relaxed each glass's atoms and volume at 0 K. The melts were cooled under a load, which was chosen to bring six trial glasses near their measured densities. So fast a quench leaves more disorder than a real glass has, and the composition may really crystallise or unmix.", "cell": "Number 4 of 5. One cell's values scatter about the glass's.", "atoms_in_the_cell": {"As": 40, "S": 35, "Te": 25}, "structure": {"method": "A learned potential's quench, last relaxed in r²SCAN+rVV10 by our DFT code.", "cubic_cell_side_angstrom": 14.226, "positions_angstrom": {"As": [[9.18, 5.61, 8.83], [11.39, 2.93, 4.85], [5.16, 1.3, 9.67], [0.45, 3.97, 11.66], [12.94, 13.01, 8.78], [9.67, 13.02, 5.29], [12.38, 1.03, 6.22], [2.73, 12.86, 2.78], [6.04, 10.98, 6.07], [13.72, 10.7, 5.87], [13.27, 10.65, 9.56], [10.66, 13.12, 9.96], [2.61, 5.28, 9.55], [6.41, 6.52, 0.59], [2.39, 10.37, 7.85], [5.21, 0.69, 2.68], [1.44, 9.38, 3.41], [3.74, 12.18, 8.89], [5.54, 9.96, 13.98], [11.43, 6.38, 6.18], [5.82, 1.17, 13.03], [8.31, 4.63, 12.6], [0.78, 7.05, 9.33], [12.55, 4.41, 2.15], [4.66, 3.24, 6.64], [13.95, 10.41, 0.51], [11.75, 11.5, 0.36], [0.27, 4.24, 7.24], [10.72, 9.55, 12.22], [1.23, 3.63, 4.06], [5.48, 10.74, 3.01], [4.78, 4.62, 3.21], [12.93, 0.83, 11.65], [8.17, 2.96, 6.2], [8.65, 6.92, 11.71], [5.27, 10.81, 10.3], [7.78, 5.15, 4.97], [11.85, 3.88, 14.06], [6.41, 12.98, 12.82], [9.56, 10.25, 3.31]], "S": [[6.23, 1.94, 5.62], [9.32, 1.99, 4.49], [13.78, 10.49, 2.74], [4.24, 10.25, 4.86], [1.46, 3.25, 9.73], [0.57, 8.73, 5.38], [7.38, 6.58, 9.83], [13.32, 5.73, 8.55], [14.04, 5.06, 5.05], [9.9, 10.74, 5.51], [7.01, 4.34, 2.98], [9.71, 7.3, 7.33], [10.94, 4.15, 6.7], [5.28, 12.69, 7.31], [4.48, 6.39, 1.8], [5.54, 7.81, 13.13], [4.08, 9.77, 1.48], [10.51, 6.09, 10.66], [6.75, 1.99, 11.14], [6.47, 12.88, 10.6], [3.84, 14.12, 4.32], [8.76, 10.56, 11.59], [0.12, 13.79, 10.39], [4.15, 13.6, 1.12], [1.11, 12.02, 6.67], [11.85, 13.59, 4.77], [5.32, 3.42, 8.8], [12.8, 9.58, 7.67], [6.26, 4.63, 13.55], [2.24, 5.35, 7.25], [0.28, 2.01, 12.83], [0.41, 3.64, 1.92], [1.28, 10.45, 9.86], [12.09, 11.39, 12.33], [10.42, 9.6, 0.26]], "Te": [[12.38, 2.64, 9.81], [3.65, 10.93, 12.41], [4.19, 8.18, 9.12], [3.91, 2.71, 1.61], [8.84, 12.75, 2.77], [9.72, 5.24, 0.49], [2.76, 4.74, 12.77], [10.33, 6.75, 3.8], [9.61, 10.81, 9.35], [8.6, 1.55, 0.57], [1.2, 7.06, 2.15], [5.69, 5.76, 6.37], [7.31, 8.84, 3.24], [8.97, 13.49, 13.21], [0.66, 1.27, 5.27], [0.73, 12.78, 14.07], [6.44, 8.94, 7.66], [9.32, 0.44, 8.31], [0.49, 14.17, 2.25], [3.51, 1.18, 11.82], [13.96, 7.49, 11.75], [9.69, 2.4, 10.23], [2.34, 7.61, 12.57], [11.31, 1.53, 1.03], [12.68, 7.13, 1.96]]}}, "density": {"method": "The volume that VASP's r²SCAN+rVV10 gave after the learned potential's quench.", "known_error": "It was about 4% under the measured density in 32 chalcogenide glasses and films.", "g_per_cm3": 4.22}, "thermal_conductivity": {"method": "Calculated by the harmonic theory of Allen and Feldman, in r²SCAN+rVV10 without spin, by our plane-wave PAW DFT code. That relaxed the cell's atoms again at its volume, to 0.003 eV/Å, and found its force constants by perturbation theory, at 300 eV and Γ. They were interpolated to 4×4×4 wavevectors. The long-ranged forces of the Born charges are left out in this cell, where the filled and empty levels at that k-point, which may be a defect's, lie within 0.5 eV, and the levels there are smeared by 0.05 eV. A mode's diffusivity sums its couplings to the others by the heat flux, and we gave that sum's delta function a Gaussian's standard deviation of 0.45 meV, which is four spacings of the lower half of the modes. The modes have Bose–Einstein statistics, and the structure is frozen at every temperature. Anharmonicity, the long free paths of sound waves, any electrons' heat and a film's interfaces are left out.", "known_error": "It usually reads low, and it failed its check on changes. For about 35 chalcogenide glasses and films at room temperature, it gave a median of about 0.75 of the measured value, and 0.6 to 1.15 for eight in ten. Most bulk selenides read about 0.7, as did Ge₂Sb₂Te₅, the best-measured film, while one laboratory's films and two Te-rich glasses mostly read high. It followed the changes among bulk Ge–Ga–Se glasses, but among like tellurides it did worse than assuming none. Other temperatures are unchecked, and many such glasses soften or crystallise below 600 K.", "at_300_k_w_per_m_k": 0.143, "along_x_y_and_z_at_300_k_w_per_m_k": [0.132, 0.137, 0.162], "by_temperature_w_per_m_k": {"100 K": 0.129, "150 K": 0.137, "200 K": 0.14, "250 K": 0.142, "300 K": 0.143, "400 K": 0.145, "500 K": 0.145, "600 K": 0.146}}, "notes_on_the_results": {"remarks": ["One melt gave no relaxation. The relaxation stalled."]}, "run_times": ["r²SCAN+rVV10 relaxation, perturbation theory and Allen–Feldman sums in our DFT code (100 atoms): 743 s on 16 vCPUs (AMD EPYC)."]}